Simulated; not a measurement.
{"property": "adsorption energy", "adsorbate": "Ta(NMe2)5", "adsorbate_name": "pentakis(dimethylamido)tantalum", "adsorbate_formula": "C10H30N5Ta", "surface": "bare Ir(111)", "series": ["Adsorption of compounds of Ta on bare Ir(111), changing the ligands", "Adsorption of Ta(NMe2)5 on the close-packed faces of bare metals, changing the metal"], "definition": "The energy of the slab with one adsorbate, less those of the relaxed clean slab and the free adsorbate, so that a negative one means binding. It has no zero-point, thermal or spin–orbit term.", "method": "Plane-wave PAW DFT, with a dipole correction and Gaussian smearing of 0.2 eV, extrapolated to none. r²SCAN+rVV10 relaxed the slabs at a cutoff of 570 eV with a shifted 2×2 mesh, and their energies are single points with a shifted 3×3 mesh. rev-vdW-DF2 and vdW-DF2 each relaxed the lowest structure and its references again, with no search of its own (so a looser form may be lower in it) and with the slab scaled to its own lattice, at 510 eV (570 for vdW-DF2). The free adsorbate is in a box, at Γ with 0.01 eV of smearing, relaxed from a conformer that the learned potential OrbMol chose. The DFT code's cutoffs are the middle of a smooth edge, and its single points have its search for lower electronic states. The slab's runs have no spin.", "slab": "The slab was cut from the bulk crystal, with 4 atomic layers. The lowest 2 are held at the bulk's places. Its cell has 64 Ir, and one adsorbate on one side, which is 0.98 per nm².", "search": "The learned potential PET-MAD with D3 and another learned potential proposed poses from 240 starts and 48 further moves. DFT took a few steps in 10 trials, and went on to relax 2. The search was for the whole molecule, and didn't look for its reactions, whose products may lie much lower. Starts were put in contact, so a barrier may lie between the gas and a structure here.", "known_errors": "Against 16 measured energies of NH₃ and small organic molecules on Cu, Ag, Au and Pt, r²SCAN+rVV10 failed our check. It missed them by 0.22 eV on average (31% of their mean), always binding too strongly, and changes between like cases by 0.22 eV (42%). The other methods' errors in the energies were 11% in rev-vdW-DF2, 34% in vdW-DF2 and 55% in RPBE (4 cases). None of those adsorbates had Ta. Against the RPA on its own structures, on Cu, Ru, Mo and TiN, r²SCAN+rVV10 bound molecules more strongly by 0.42 eV on average (44%, in 38 cases), and atoms and radicals by 0.45 eV (12%, in 17). rev-vdW-DF2 did so by 21% and 13%. In 70 random cases, two searches that were at least as thorough as this one differed by over 0.05 eV in five (by up to 1.2 eV, or about 50%), and in a sixth only one of them found a minimum with the molecule whole. So a lower structure is missed in a few per cent or more. In 25 cases, 1.3 to 2 times the area moved the energy by 0.02 eV on average (1%), and 0.19 at most. On ten metallic faces two more held layers moved CO's and O's energies by 0.06 eV on average (2%), and by 0.13 at most. ", "doubts": ["Some of these results are doubtful; see the notes after them."], "adsorption_energy_eV": {"r²SCAN+rVV10": -2.14, "rev-vdW-DF2": -1.45, "vdW-DF2": null}, "why_null": {"vdW-DF2": "It didn't keep this form in that functional. It is split into C8H24N4Ta (bonded to the surface's Ir) and C2H6N (bonded to the surface's Ir). Within the adsorbate 1 Ta–N bond opened."}, "agreement": "The 2 functionals agree on the sign. They span 0.69 eV, or 32% of r²SCAN+rVV10's value.", "in_r²SCAN+rVV10": {"geometry": {"about": "A bond here is a distance within 0.4 Å of the sum of two covalent radii, or 0.3 Å with H.", "binding": "Its Ta is bonded to 2 Ir of the surface; 3 of its N are each bonded to 1 Ir of the surface.", "bonds_to_the_surface": {"adsorbate Ta (which had bonds to 5 N) to surface Ir": {"ang": [2.71, 2.86], "bond_index_ICOBI": [0.62, 0.33]}, "adsorbate N (which had bonds to 2 C and 1 Ta) to surface Ir": {"ang": [2.14, 2.17, 2.18], "bond_index_ICOBI": [0.45, 0.46, 0.43]}}, "height_of_its_lowest_N_over_the_outermost_Ir_ang": 2.28, "its_most_changed_bonds_free_and_adsorbed_ang": {"Ta–N": [[1.985, 2.45], [2.042, 2.276], [2.027, 2.254], [2.042, 2.08]], "C–N": [[1.448, 1.481], [1.445, 1.478], [1.453, 1.486], [1.444, 1.468]], "C–H": [[1.089, 1.1], [1.088, 1.078], [1.1, 1.09], [1.101, 1.092]]}, "largest_move_in_the_slab_but_for_H_ang": {"Ir": 0.25}, "shortest_distance_to_its_periodic_images_ang": 2.95}, "parts_of_the_energy_eV": {"straining_the_slab": 0.85, "straining_the_adsorbate": 5.31, "between_its_periodic_images_without_the_slab": -0.11, "joining_the_two_in_those_shapes": -8.19}, "rVV10's_term_within_the_whole_eV": -1.86, "bader_charges_e": {"net_on_the_adsorbate's_atoms": 0.22, "at_its_closest_bonds_before_and_after": {"adsorbate Ta (which had bonds to 5 N)": [2.64, 2.43], "adsorbate N (which had bonds to 2 C and 1 Ta)": [-1.22, -1.09], "surface Ir": [-0.07, -0.35]}}, "dipole_of_the_free_adsorbate_debye": 0.68, "work_function_clean_and_covered_eV": [5.63, 3.49], "d_band_centre_of_the_clean_site_from_the_fermi_level_eV": {"Ir": -2.32}, "other_relaxed_structures": [{"binding": "2 of its H are each bonded to 1 Ir of the surface.", "closest_bonds": ["adsorbate H (which had bonds to 1 C) to surface Ir, 1.92 Å", "adsorbate H (which had bonds to 1 C) to surface Ir, 1.96 Å"], "energy_from_the_same_zero_eV": -1.79}], "structure": {"about": "In Å, from the slab's nearest atom, with z along the outward normal.", "cell_ang": [[10.844, 0.0, 0.0], [-5.422, 9.391, 0.0], [0.0, 0.0, 31.0]], "adsorbate": ["Ta -1.68 0.14 2.31", "C -4.88 0.12 2.77", "N -3.52 0.32 3.23", "C -3.70 0.86 4.58", "H -5.43 1.07 2.69", "H -4.92 -0.37 1.79", "H -5.44 -0.53 3.47", "H -2.78 1.24 5.01", "H -4.11 0.09 5.25", "H -4.44 1.67 4.56", "C -2.95 3.03 2.52", "N -1.66 2.41 2.16", "C -0.70 3.31 2.82", "H -3.06 3.05 3.61", "H -3.80 2.50 2.08", "H -2.98 4.07 2.15", "H 0.33 3.02 2.66", "H -0.90 3.33 3.90", "H -0.82 4.33 2.44", "C -0.16 0.65 4.99", "N -1.12 -0.16 4.29", "C -1.66 -1.11 5.23", "H 0.17 1.50 4.41", "H 0.73 0.08 5.31", "H -0.61 1.05 5.91", "H -0.89 -1.83 5.55", "H -2.50 -1.67 4.82", "H -2.01 -0.62 6.15", "C -3.23 -2.65 2.41", "N -1.84 -2.29 2.09", "C -1.08 -3.36 2.80", "H -3.95 -2.02 1.87", "H -3.44 -2.49 3.48", "H -3.43 -3.70 2.17", "H -1.52 -4.33 2.55", "H -0.04 -3.41 2.51", "H -1.15 -3.22 3.88", "C 1.10 -1.20 2.59", "N 0.56 0.07 2.06", "C 1.61 1.04 2.38", "H 0.76 -1.37 3.62", "H 0.76 -2.03 1.97", "H 2.19 -1.20 2.54", "H 1.74 1.15 3.46", "H 2.58 0.69 1.97", "H 1.44 2.02 1.92"], "nearest_atoms_of_the_slab": ["Ir 0.00 0.00 0.00", "Ir -1.48 -2.37 -0.05", "Ir -5.49 0.01 -0.28", "Ir -4.18 -2.35 -0.27", "Ir -1.44 2.37 -0.01", "Ir 1.30 2.38 -0.28", "Ir 1.30 -2.37 -0.26", "Ir 2.68 0.00 -0.30", "Ir -4.18 2.36 -0.27", "Ir -2.78 4.72 -0.26", "Ir -2.81 0.00 -0.15", "Ir -2.79 -4.71 -0.27", "Ir -0.09 4.71 -0.26", "Ir -0.08 -4.70 -0.25", "Ir 3.99 2.36 -0.27", "Ir -6.86 -2.35 -0.26"]}}, "as_the_other_functionals_relaxed_it": {"rev-vdW-DF2": {"lattice_longer_by_percent": 0.6, "bond_from_its_Ta_to_Ir_ang": 2.74}}, "orbital_levels_from_the_vacuum_eV": {"about": "An empty level within 1.2 eV of the vacuum is left out.", "r²SCAN+rVV10": {"free_adsorbate": {"highest_filled": -4.47}}}, "notes_on_the_results": {"doubts": ["It counts as whole, but has 1 Ta–N bond stretched by over 18%, and so has gone part of the way to a reaction."]}, "runs_below": "They are those on the slab with its adsorbate, and any that ran out of memory. The references' had like inputs, and are left out with their warnings. The first steps were stopped after six on purpose, which the DFT code can call a failure.", "run_times": ["run in the DFT code that needed more memory: 96 s on 8 vCPUs (AMD EPYC).", "relaxations with a learned potential, and not DFT (110 atoms): 55 s on one shared H100.", "search for poses with the learned potential PET-MAD-S 1.6.0 and D3 (110 atoms): 1,928 s on 16 vCPUs (AMD EPYC).", "r²SCAN+rVV10 first steps from several poses in the DFT code, 3 runs (110 atoms): 823 to 1,101 s each on 8 vCPUs (AMD EPYC, Intel Xeon).", "r²SCAN+rVV10 relaxation, 2 runs (110 atoms): 497 to 760 s each on 8 vCPUs (AMD EPYC, Intel Xeon).", "r²SCAN+rVV10 single point, 2 runs (110 atoms): 275 to 512 s each on 16 vCPUs (AMD EPYC).", "rev-vdW-DF2 relaxation (110 atoms): 1,415 s on 8 vCPUs (Intel Xeon).", "rev-vdW-DF2 single point (110 atoms): 59 s on 16 vCPUs (AMD EPYC).", "vdW-DF2 relaxation (110 atoms): 4,413 s on 8 vCPUs (Intel Xeon).", "vdW-DF2 single point (110 atoms): 89 s on 16 vCPUs (AMD EPYC)."]}